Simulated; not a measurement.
{"formula": "CaHfZrIr2", "space_group": "I-4m2", "property": "optical response and colour of a metal", "method": {"name": "r²SCAN", "program": "dft", "known_error": "In our tests on 21 metals, its reflectance near 633 nm missed the measured one by 4 percentage points in the median, but by 19 to 28 in copper, TiN and AuAl₂, and in an earlier test by 38 in VN."}, "notes": ["The spectrum is that of independent particles, without local fields or spin–orbit coupling. The free electrons' damping isn't calculated, but taken as 0.1 eV. The transitions between bands are smeared by 0.1 eV, and their lifetimes, which would smooth peaks and dips, are left out.", "A reflectance is a flat surface's at normal incidence, and the colour is that of its mirror reflection in daylight. They and ε are means over polarisations. The film is free-standing and has that mean ε, and the sunlight is AM1.5G. The sphere is far smaller than the wavelength, and a value for a range is a mean over photon energy.", "The lowest plasmon is taken as the first energy at which ε₁ rises through zero with an ε₂ under 2, or under 5 if that zero is sharp. The strongest peak of energy loss can lie far higher. Over 8 eV ε₁ often grazes zero, so the plasmon can be many eV wide, and another zero could have counted. Its energy hasn't been tested against measurement."], "structure": {"cell": {"a": 4.478, "c": 11.058}, "sites": [["Ca", "2a", 0, 0, 0], ["Hf", "2c", 0, 0.5, 0.25], ["Zr", "2d", 0, 0.5, 0.75], ["Ir", "4e", 0, 0, 0.3838]], "relaxed_in": "r²SCAN", "starting_structure": "a calculated one from the Alexandria database"}, "values": {"unscreened_plasma_energy_of_free_electrons_eV": 3.72, "least_unscreened_plasma_energy_over_polarisations_eV": 3.26, "polarisation_of_plasmon_and_onset": "along c", "lowest_plasmon_eV": 13.43, "interband_onset_eV": null, "reflectance_percent": {"450 nm": 41, "550 nm": 43, "633 nm": 44, "650 nm": 45}, "permittivity_at_633_nm": {"ε1": 3.0, "ε2": 13}, "interband_ε2": {"0.5 eV": 50, "0.75 eV": 22, "1 eV": 18, "1.25 eV": 13, "1.5 eV": 14, "2 eV": 13, "3 eV": 9.9, "5 eV": 11}, "colour_CIELAB": {"L*": 71, "a*": -1, "b*": 1, "C*": 2}, "sunlight_absorbed_by_an_opaque_piece_percent": 51, "daylight_through_a_10_nm_film_percent": 33, "width_of_hyperbolic_range_eV": 0.0, "absorption_of_a_small_sphere_in_water_um2_per_um3": {"400 to 700 nm": 15, "700 to 1350 nm": 7.7}, "mean_interband_ε2_from_800_to_2500_nm": 20}, "ground_state": {"method": "r²SCAN", "program": "dft", "energy_above_hull_meV_per_atom": 26, "magnetic_order": "none"}, "notes_on_the_results": {"notes": ["The free electrons' plasma energy is 3.72 eV (3.3 across c and 4.5 along c). The plasmon is given for light polarised along c, where the crystal conducts best. That polarisation's ε₁ first rises through zero at 1.36 eV, but with an ε₂ of 14 that is too damped to count as a plasmon. The lowest zero that is sharp, or has little loss, is the plasmon at 13.43 eV.", "Up to 8 eV, the mean ε₂ of the transitions between bands has a local peak of 13 at 3.8 eV. For light polarised along c, the ε₂ of the transitions between bands is already over 1 at 0.3 eV, the lowest energy that is looked at, so no onset is given. A clear window, in which it stays under 1 just above the plasmon, is looked for only where the plasmon lies under 5 eV.", "At 633 nm, by axis, ε is 5.0 + 12i across c and −0.94 + 16i along c. Depending on the polarisation, it reflects 41% across c and 51% along c, a contrast of 10 points.", "The absorption of a small sphere of it in water has no strong, clear peak between 0.5 and 5 eV, but rises to 43 μm² per μm³ by 5 eV. The sphere's plasmon needs ε₁ near −3.5 and a small ε₂.", "From 4.24 eV to 5.32 eV, ε₁ is negative for one polarisation and positive for another, and that is the widest of several such stretches. But to count as hyperbolic it has to be larger in size than ε₂ in both, and no such range is 0.05 eV wide. Within that stretch it comes nearest at 4.81 eV, where ε is 3.6 + 13i across c and −2.7 + 9.8i along c."]}, "run_times": {"this_property": ["r²SCAN single point with independent-particle optics (5 atoms, 512 k-points, 99 bands, k·p interpolation between the k-points): 85 s on 4 vCPUs (AMD EPYC)."]}}